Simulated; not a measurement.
{"series": "Responses to fields and strains: HfO2 with 2n Al on cation sites and n anion vacancies, in a cell of 32 formula units, stress-free", "what_changes": "the number n", "about": "These values are gathered from the members' own records, and the series may have further members that aren't given here. A pair of members is compared in the methods that have both. The methods disagree on it if two put it in opposite orders, each by more than any stated margin, and it's otherwise too close to tell if one is within that margin. Signs are counted likewise. A percentage is null where the mean size is within the margin. Agreement between methods doesn't show that they're right.", "quantities": [{"quantity": "the polar phase's mean static permittivity", "methods_and_checks": ["DFT, for one domain at 0 K, from structures that the learned potential PET-MAD proposed. Each functional has its own relaxations. Against measurements, the static permittivity of stress-free cells in r²SCAN+rVV10 had errors of −31 to +145% (8 values) in HfO2 and its alloys and −11 to +27% (6 values) in ZrO2 and its alloys."], "members": [{"member": "n = 0 (Hf32O64)", "r²SCAN+rVV10": 20.9, "r²SCAN": 21.6, "PBEsol": 22.3, "LDA": 21.1, "HSE06": 20.8}, {"member": "n = 1 (Hf30Al2O63)", "r²SCAN+rVV10": 23.1, "r²SCAN": 23.3, "PBEsol": 24.4, "LDA": 23.2, "HSE06": 22.4}, {"member": "n = 2 (Hf28Al4O62)", "note": "Its own record lists a doubt. Of two searches for the stress-free polar phase, before any neutral vacancy was added, the less distorted cell was kept, which lay 17% of the way to another phase or variant. The other, at 26%, was 27 meV per formula unit lower in r²SCAN+rVV10.", "r²SCAN+rVV10": 23.3, "r²SCAN": 24.0, "PBEsol": 24.6, "LDA": 22.6, "HSE06": 23.4}, {"member": "n = 3 (Hf26Al6O61)", "note": "In every method the polar cell lies 27 to 30% of the way from the pure phase to the monoclinic phase or the tetragonal phase, so its piezoelectric constants can be far from an undistorted one's. In r²SCAN the polar cell would deform if it were wholly free, so its permittivity is only that of a held cell.", "r²SCAN+rVV10": 25.7, "PBEsol": 26.9, "LDA": 25.5}]}, {"quantity": "the polar phase's e33, in C/m²", "methods_and_checks": ["DFT, for one domain at 0 K, from structures that the learned potential PET-MAD proposed. Each functional has its own relaxations. Signs are for an axis along the polarisation, as counted from the fluorite structure. This quantity wasn't checked against measurements in HfO2 or ZrO2."], "members": [{"member": "n = 0 (Hf32O64)", "r²SCAN+rVV10": -1.4, "r²SCAN": -1.27, "PBEsol": -1.34, "LDA": -1.47, "HSE06": -1.3}, {"member": "n = 1 (Hf30Al2O63)", "r²SCAN+rVV10": -1.47, "r²SCAN": -1.22, "PBEsol": -1.45, "LDA": -1.34, "HSE06": -1.2}, {"member": "n = 2 (Hf28Al4O62)", "note": "Its own record lists a doubt. Of two searches for the stress-free polar phase, before any neutral vacancy was added, the less distorted cell was kept, which lay 17% of the way to another phase or variant. The other, at 26%, was 27 meV per formula unit lower in r²SCAN+rVV10.", "r²SCAN": -2.43, "PBEsol": -2.36, "LDA": -2.09, "HSE06": -2.35}, {"member": "n = 3 (Hf26Al6O61)", "note": "In every method the polar cell lies 27 to 30% of the way from the pure phase to the monoclinic phase or the tetragonal phase, so its piezoelectric constants can be far from an undistorted one's. In r²SCAN the polar cell would deform if it were wholly free.", "PBEsol": -2.16, "LDA": -2.03}]}, {"quantity": "the polar phase's d33 with its plane clamped, in pm/V", "methods_and_checks": ["DFT, for one domain at 0 K, from structures that the learned potential PET-MAD proposed. Each functional has its own relaxations. Signs are for an axis along the polarisation, as counted from the fluorite structure. This quantity wasn't checked against measurements in HfO2 or ZrO2."], "members": [{"member": "n = 0 (Hf32O64)", "r²SCAN+rVV10": -3.42, "r²SCAN": -3.1, "PBEsol": -3.42, "LDA": -3.64, "HSE06": -3.11}, {"member": "n = 1 (Hf30Al2O63)", "r²SCAN+rVV10": -4.12, "r²SCAN": -3.17, "PBEsol": -4.29, "LDA": -3.41, "HSE06": -3.04}, {"member": "n = 2 (Hf28Al4O62)", "note": "Its own record lists a doubt. Of two searches for the stress-free polar phase, before any neutral vacancy was added, the less distorted cell was kept, which lay 17% of the way to another phase or variant. The other, at 26%, was 27 meV per formula unit lower in r²SCAN+rVV10. The polar phase's softest strain has a modulus of 45 GPa in r²SCAN+rVV10, 29 GPa in r²SCAN, 42 GPa in PBEsol, 55 GPa in LDA and 26 GPa in HSE06, so the constants d that involve it are uncertain.", "r²SCAN": -7.33, "PBEsol": -7.17, "LDA": -5.83, "HSE06": -6.95}, {"member": "n = 3 (Hf26Al6O61)", "note": "In every method the polar cell lies 27 to 30% of the way from the pure phase to the monoclinic phase or the tetragonal phase, so its piezoelectric constants can be far from an undistorted one's. In r²SCAN the polar cell would deform if it were wholly free. The polar phase's softest strain has a modulus of 17 GPa in r²SCAN+rVV10, 15 GPa in PBEsol and 20 GPa in LDA, so the constants d that involve it are uncertain.", "PBEsol": -14.86, "LDA": -8.33}]}, {"quantity": "the tetragonal phase's mean static permittivity", "methods_and_checks": ["DFT, for one domain at 0 K, from structures that the learned potential PET-MAD proposed. Each functional has its own relaxations. Against measurements, the static permittivity of stress-free cells in r²SCAN+rVV10 had errors of −31 to +145% (8 values) in HfO2 and its alloys and −11 to +27% (6 values) in ZrO2 and its alloys."], "members": [{"member": "n = 0 (Hf32O64)", "r²SCAN+rVV10": 79.6, "r²SCAN": 122.1, "PBEsol": 85.4, "LDA": 56.2, "HSE06": 81.3}, {"member": "n = 1 (Hf30Al2O63)", "note": "In every method the tetragonal cell has distorted with the cell's own period, and only 46 to 50% of the Hf and Zr that could have eight bonds keep them. That can halve its permittivity.", "r²SCAN+rVV10": 28.7, "r²SCAN": 29.8, "PBEsol": 31.0, "LDA": 28.9, "HSE06": 29.0}, {"member": "n = 2 (Hf28Al4O62)", "note": "In every method the tetragonal cell has distorted with the cell's own period, and only 38 to 43% of the Hf and Zr that could have eight bonds keep them. That can halve its permittivity.", "r²SCAN+rVV10": 32.1, "r²SCAN": 29.6, "PBEsol": 32.3, "LDA": 26.4, "HSE06": 27.8}, {"member": "n = 3 (Hf26Al6O61)", "note": "In every method the tetragonal cell has distorted with the cell's own period, and only 55% of the Hf and Zr that could have eight bonds keep them. That can halve its permittivity.", "r²SCAN+rVV10": 23.4, "r²SCAN": 24.0, "PBEsol": 24.6, "LDA": 24.1, "HSE06": 23.3}], "agreement": {"margin": 0.6, "all methods": {"on_each_member's_sign": {"agree": 4, "disagree": 0}, "on_each_pair's_order": {"agree": 5, "disagree": 1}}, "r²SCAN against r²SCAN+rVV10": {"on_each_member's_sign": {"agree": 4, "disagree": 0}, "on_each_pair's_order": {"agree": 5, "disagree": 0, "too_close_to_tell": 1}, "mean_difference": 10.4, "mean_absolute_difference_as_percent_of_the_mean_size": 28.5, "mean_absolute_difference_in_changes_between_members_as_percent_of_their_mean_size": 78.8}, "PBEsol against r²SCAN+rVV10": {"on_each_member's_sign": {"agree": 4, "disagree": 0}, "on_each_pair's_order": {"agree": 6, "disagree": 0}, "mean_difference": 2.38, "mean_absolute_difference_as_percent_of_the_mean_size": 5.8, "mean_absolute_difference_in_changes_between_members_as_percent_of_their_mean_size": 10.4}, "LDA against r²SCAN+rVV10": {"on_each_member's_sign": {"agree": 4, "disagree": 0}, "on_each_pair's_order": {"agree": 5, "disagree": 1}, "mean_absolute_difference_as_percent_of_the_mean_size": 18.3, "mean_absolute_difference_in_changes_between_members_as_percent_of_their_mean_size": 45.5}, "HSE06 against r²SCAN+rVV10": {"on_each_member's_sign": {"agree": 4, "disagree": 0}, "on_each_pair's_order": {"agree": 5, "disagree": 1}, "mean_difference": -0.6, "mean_absolute_difference_as_percent_of_the_mean_size": 3.9, "mean_absolute_difference_in_changes_between_members_as_percent_of_their_mean_size": 10.7}}}, {"quantity": "the monoclinic phase's mean static permittivity", "methods_and_checks": ["DFT, for one domain at 0 K, from structures that the learned potential PET-MAD proposed. Each functional has its own relaxations. Against measurements, the static permittivity of stress-free cells in r²SCAN+rVV10 had errors of −31 to +145% (8 values) in HfO2 and its alloys and −11 to +27% (6 values) in ZrO2 and its alloys."], "members": [{"member": "n = 0 (Hf32O64)", "r²SCAN+rVV10": 17.3, "r²SCAN": 17.6, "PBEsol": 18.2, "LDA": 17.5, "HSE06": 17.0}, {"member": "n = 1 (Hf30Al2O63)", "r²SCAN+rVV10": 17.0, "r²SCAN": 17.3, "PBEsol": 17.8, "LDA": 17.2, "HSE06": 16.7}, {"member": "n = 2 (Hf28Al4O62)", "r²SCAN+rVV10": 17.2, "r²SCAN": 17.9, "PBEsol": 18.1, "LDA": 17.2, "HSE06": 17.3}, {"member": "n = 3 (Hf26Al6O61)", "r²SCAN+rVV10": 16.4, "r²SCAN": 16.7, "PBEsol": 17.1, "LDA": 16.3, "HSE06": 16.2}], "agreement": {"margin": 0.2, "all methods": {"on_each_member's_sign": {"agree": 4, "disagree": 0}, "on_each_pair's_order": {"agree": 4, "disagree": 1, "too_close_to_tell": 1}}, "r²SCAN against r²SCAN+rVV10": {"on_each_member's_sign": {"agree": 4, "disagree": 0}, "on_each_pair's_order": {"agree": 4, "disagree": 0, "too_close_to_tell": 2}, "mean_difference": 0.4, "mean_absolute_difference_as_percent_of_the_mean_size": 2.4, "mean_absolute_difference_in_changes_between_members_as_percent_of_their_mean_size": 41.4}, "PBEsol against r²SCAN+rVV10": {"on_each_member's_sign": {"agree": 4, "disagree": 0}, "on_each_pair's_order": {"agree": 4, "disagree": 0, "too_close_to_tell": 2}, "mean_difference": 0.825, "mean_absolute_difference_as_percent_of_the_mean_size": 4.9, "mean_absolute_difference_in_changes_between_members_as_percent_of_their_mean_size": 24.1}, "LDA against r²SCAN+rVV10": {"on_each_member's_sign": {"agree": 4, "disagree": 0}, "on_each_pair's_order": {"agree": 4, "disagree": 0, "too_close_to_tell": 2}, "mean_difference": 0.075, "mean_absolute_difference_as_percent_of_the_mean_size": 0.7, "mean_absolute_difference_in_changes_between_members_as_percent_of_their_mean_size": 37.9}, "HSE06 against r²SCAN+rVV10": {"on_each_member's_sign": {"agree": 4, "disagree": 0}, "on_each_pair's_order": {"agree": 4, "disagree": 0, "too_close_to_tell": 2}, "mean_difference": -0.175, "mean_absolute_difference_as_percent_of_the_mean_size": 1.3, "mean_absolute_difference_in_changes_between_members_as_percent_of_their_mean_size": 44.8}}}]}